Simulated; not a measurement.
{"property": "binding energies and charge levels of a defect pair", "host": "zinc-blende GaP", "formula": "GaP", "space_group": "F-43m", "defect": "Mg on a site of Ga next to Mg on a site of Ga", "symbol": "Mg_Ga–Mg_Ga", "method": "The defects' values and the gaps are calculated by DFT, and not measured. The main ones are the hybrid HSE06's, with r²SCAN's beside them where those were obtained. The program is the DFT code, a plane-wave PAW code, at 420 eV, with one mean-value k-point in each supercell. In every functional the cell is held at r²SCAN's lattice, and the host's sites and the distances between them are r²SCAN's. At each charge r²SCAN relaxed many starts in the small cell (sites, bonds made or broken, spins and random moves), and the best of those in the main cell. HSE06 then relaxed the best few at the charges that might be stable, with further starts where a carrier might settle on one atom. In the main cell the lowest states' energies add r²SCAN's change from that k-point to a 2×2×2 mesh. Charged cells have Kumagai and Oba's correction (Phys. Rev. B 89, 195205), by our own code, with the static permittivity. Band edges are the perfect crystal's in the same functional, a hybrid's from a coarse mesh plus r²SCAN's change to a fine one, and they aren't shifted to the measured gap. As a check of the size, r²SCAN's lowest structures were relaxed again in the large cell. There is no spin–orbit coupling, dispersion term or vibrational energy. Each run's spin is collinear and fixed. Open shells with no net spin were tried only on dangling bonds in a covalent crystal, or where some moments had turned over by themselves. Holes on separate anions were mostly tried only with parallel spins, so their net spin is undecided.", "known_error": "Against 60 measured levels of pairs, most of them in Si and none a deep one in an oxide, this method's HSE06 missed by 0.09 eV on average and by at most 0.42, so close levels or spins may be in the wrong order, and 14 of the 60 came out metastable or at or beyond a band's edge. Against 18 measured binding energies HSE06 missed by 0.21 eV on average and by at most 0.74, nearly always binding too strongly. Other functionals' values weren't checked against measurements. Levels in wide-gap oxides and nitrides are probably less sure, since they move with the share of exact exchange. The large cell moved about 95% of r²SCAN's levels and bindings by 0.09 eV or less, though it tends to move a layered host's further. Searching 61 defects again, with three times the random moves, found a lower state in HSE06 for 5 of them, by 0.2 to 0.5 eV, and at 7 of 183 stable charges.", "definitions": "The two parts are nearest neighbours of their kinds of site, and an interstitial lies beside its partner or on an atom beside it. A binding energy is the separate parts' energy less the pair's, so it's positive where they attract. At a fixed charge the parts share it in the cheapest way that their counted states allow, which may leave a hole (h⁺) or an electron (e⁻) to the crystal. At a given Fermi level each has its own stable charge, and electrons come and go at that level. A neutral defect is the lowest of its neutral state and its charged ones with their carriers given to the crystal, at the band's edge or self-trapped. Each charge has the lowest sites, shape and spin that were found for it, so a level may join states on unlike sites. Levels are thermodynamic. Stable charges, structures and unlabelled values are HSE06's. A level at or just beyond an edge is of a localised state, and may lie inside the real gap, above all where HSE06's is too narrow. Another functional's values are for the same charges, from its own valence band, and may lie outside its own gap. They're left out where no such state was obtained in it, or its lowest isn't counted. A state isn't counted if a carrier has over 30% of its weight spread on the far half of the atoms, so shallow, hydrogen-like levels are missing, and such a donor or acceptor shows as charged across the gap. Nor is one in which the host breaks down at an extreme charge, by joining its anions with more holes than the parts bring or by further atoms leaving their sites, though most that have a milder charge's shape do count, as do most pairs with v_O at +2. Such states weren't searched in full. A state's energy is its cell's less the perfect cell's, with its electrons exchanged at the valence band's top and no reservoir for its atoms. Its nearest atoms are in Å from its middle. An atom's moment is the spin in its share of the cell, which can be a neighbour's dangling bond's. A small v is a vacancy.", "notes_with_values_in_HSE06_unless_they_name_another_method": ["Some of these results are doubtful; see the notes after them."], "band_gap_eV": {"HSE06": 2.24, "r2SCAN": 1.84}, "binding_energies": {"at_fixed_charge": [{"reaction": "Mg_Ga(-1) + Mg_Ga(-1) + h⁺ → Mg_Ga–Mg_Ga(-1)", "binding_eV": {"HSE06": 0.03}}, {"reaction": "Mg_Ga(-1) + Mg_Ga(-1) → Mg_Ga–Mg_Ga(-2)", "binding_eV": {"HSE06": -0.34, "r2SCAN": -0.33, "r2SCAN_in_the_large_cell": -0.33}}], "by_fermi_level_in_HSE06": [{"fermi_level": "the valence band's top", "reaction": "Mg_Ga(-1) + Mg_Ga(-1) → Mg_Ga–Mg_Ga(-1) + e⁻", "binding_eV": {"HSE06": 0.03}}, {"fermi_level": "mid-gap", "reaction": "Mg_Ga(-1) + Mg_Ga(-1) → Mg_Ga–Mg_Ga(-2)", "binding_eV": {"HSE06": -0.34}}, {"fermi_level": "the conduction band's bottom", "reaction": "Mg_Ga(-1) + Mg_Ga(-1) → Mg_Ga–Mg_Ga(-2)", "binding_eV": {"HSE06": -0.34}}], "between_neutral_defects_in_HSE06": {"binding_eV": {"HSE06": 0.03}, "with_their_carriers_in_the_crystal": ["Mg_Ga–Mg_Ga(-1)", "Mg_Ga(-1)"]}, "further_apart_in_r2SCAN": {"charge": -2, "about": "Some pairings beyond nearest neighbours, on the nearest pair's kinds of site, each relaxed once at its spin, with no search. A negative energy means that it's bound more strongly.", "pairings": [{"sites_apart_Å": 5.45, "energy_above_the_nearest_pair_eV": {"r2SCAN": -0.12}}]}}, "stable_charges_in_HSE06": [-1, -2], "charge_transition_levels": [{"transition": "(-1/-2)", "above_valence_band_eV": {"HSE06": 0.37, "r2SCAN": 0.28, "r2SCAN_in_the_large_cell": 0.29}, "below_conduction_band_in_HSE06_eV": 1.87}], "parts_alone": {"Mg_Ga": {"stable_charges_in_HSE06": [-1], "charge_transition_levels": []}}, "states": [{"method": "HSE06, with r²SCAN's change to the finer mesh in its energy", "charge": -1, "stable_for_fermi_levels_eV": [0.0, 0.37], "net_spin_μB": 1, "structure": "One Mg lies on a 4-fold site of Ga, with 4 P at 2.45 to 2.49 Å. One Mg lies on a 4-fold site of Ga, with 4 P at 2.45 to 2.49 Å. Those two atoms are 3.78 Å apart. Its largest moments, in μB, are 0.32 on P.", "energy_eV": {"HSE06": 3721.301}, "of_which_Kumagai_Oba_correction_eV": 0.142, "nearest_atoms": ["Mg -1.34 0.00 1.34", "Mg 1.34 0.00 -1.34", "P -2.78 1.38 -0.08", "P 0.08 1.38 2.78", "P 2.78 1.38 0.08", "P -0.08 1.38 -2.78", "P 0.00 -1.63 0.00", "P 2.75 -1.49 -2.75", "P -2.75 -1.49 2.75"]}, {"method": "HSE06, with r²SCAN's change to the finer mesh in its energy", "charge": -2, "stable_for_fermi_levels_eV": [0.37, 2.24], "net_spin_μB": 0, "structure": "One Mg lies on a 4-fold site of Ga, with 4 P at 2.43 to 2.47 Å. One Mg lies on a 4-fold site of Ga, with 4 P at 2.43 to 2.47 Å. Those two atoms are 3.84 Å apart.", "energy_eV": {"HSE06": 3721.667}, "of_which_Kumagai_Oba_correction_eV": 0.472, "nearest_atoms": ["Mg 0.00 -1.36 1.36", "Mg 0.00 1.36 -1.36", "P -1.49 0.00 0.00", "P -1.40 -2.79 2.79", "P -1.40 2.79 -2.79", "P 1.44 0.06 2.77", "P 1.44 -0.06 -2.77", "P 1.43 -2.77 -0.06", "P 1.44 2.78 0.06"]}], "search": {"charges_tried": [-4, -3, -2, -1, 0, 1, 2], "r2SCAN_relaxations_in_the_small_cell": 322, "r2SCAN_relaxations_in_the_main_cell": 14, "HSE06_relaxations": 3}, "host_crystal": {"lattice": "relaxed in r²SCAN", "primitive_cell_Å": ["2.7255 -2.7255 0.0000", "-2.7255 0.0000 -2.7255", "2.7255 2.7255 0.0000"], "atoms_Å": ["Ga 0.0000 0.0000 0.0000", "P 1.3628 -1.3628 -1.3627"], "static_permittivity_in_r2SCAN_xx_yy_zz": [11.4, 11.4, 11.4], "supercells": {"small": {"atoms": 64, "nearest_image_Å": 10.9}, "main": {"atoms": 216, "nearest_image_Å": 16.4, "matrix": [[-3, -6, -3], [-3, 0, 3], [-3, 0, -3]], "k_point": [0.23, -0.23, -0.25]}, "large": {"atoms": 512, "nearest_image_Å": 21.8}}}, "notes_on_the_results": {"notes_with_values_in_HSE06_unless_they_name_another_method": ["Mg_Ga–Mg_Ga(0) has a state whose carrier is too diffuse for this cell (34% of it is on the far half of the atoms), which isn't counted. As the cell gives it, it would be stable by up to 0.10 eV, so a level near that band may be missing."]}, "run_times": ["search of many r²SCAN relaxations, four at a time, in the small cell, 9 runs (64 atoms): 614 to 2,245 s each on 16 vCPUs (AMD EPYC, Intel Xeon).", "r²SCAN relaxation, in the main cell, 16 runs: 4 to 11 s each on one H100.", "HSE06 band edges, in the primitive cell (2 atoms): 6 s on 32 vCPUs (AMD EPYC).", "r²SCAN band edges, in the primitive cell, 2 runs (2 atoms): 5 to 24 s each on 32 vCPUs (AMD EPYC).", "HSE06 relaxation, in the main cell, 4 runs: 10 to 28 s each on one H100.", "r²SCAN single point, in the main cell on 2×2×2 k-points, 8 runs: 7 to 13 s each on one H100.", "r²SCAN single point, in the main cell, 3 runs: 4 to 6 s each on one H100.", "r²SCAN relaxation, in the large cell, 4 runs: 11 to 26 s each on one H100."]}